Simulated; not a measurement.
{"formula": "Ca2ZnGe2O7", "space_group": "P-42_1m", "property": "quasiparticle band gap", "method": {"name": "G₀W₀ from r²SCAN with the DFT code's correction for the incomplete basis and the self-energy's off-diagonal terms, without phonons or spin–orbit coupling, but for the values that name the coupling", "program": "The DFT code, with the basis correction and the off-diagonal terms from", "known_error": "In our tests on 8 compounds of Zn, G₀W₀ from r²SCAN with the basis correction and the self-energy's diagonal alone missed 4 measured band gaps by 0.3 eV on average (by 11% in the median) and by 0.6 at worst, and was too wide in 3 and too narrow in 1. It lay from 0.13 eV below to 1.20 eV above the 4 measured optical gaps, which excitons can lower, and differed from them by 18% in the median. Spin–orbit coupling was included in those tests. This record also has the off-diagonal terms, which usually narrow the gaps of Zn's oxides. With them and with spin–orbit coupling, in 3 compounds of Zn, G₀W₀ from r²SCAN missed 3 measured band gaps by 0.2 eV on average (by 9% in the median) and by 0.3 at worst, and was too wide in 2 and too narrow in 1."}, "notes": ["For the gap with spin–orbit coupling, each band edge is moved as the coupling moves it in r²SCAN.", "Excitons absorb light below this gap: by some tens of meV in a covalent semiconductor, by up to several tenths of an eV in an oxide, and by 1 to 4 eV where molecular ions or separate groups, such as NO₂⁻ or VO₄³⁻, hold them.", "Coordinates of k are in the reciprocal axes of the conventional cell."], "caution": "Some of these results are doubtful; see the notes after them.", "values": {"band_gap_eV": 6.08, "gap_type": "direct, or nearly so", "valence_top_at": "Γ", "conduction_bottom_at": "Γ", "least_direct_gap_eV": 6.08, "numerical_error_eV": 0.25, "quasiparticle_weight_at_valence_top": 0.79, "quasiparticle_weight_at_conduction_bottom": 0.85, "gap_between_the_same_states_in_r²SCAN_eV": 3.69, "gap_between_the_same_states_with_bare_exchange_eV": 13.9, "band_gap_with_spin_orbit_eV": 6.07, "least_direct_gap_with_spin_orbit_eV": 6.07}, "structure": {"cell": {"a": 7.959, "c": 5.155}, "sites": [["Ca", "4e", 0.1661, 0.6661, 0.4917], ["Zn", "2a", 0, 0, 0], ["Ge", "4e", 0.3549, 0.8549, 0.0568], ["O", "2c", 0, 0.5, 0.7985], ["O", "4e", 0.3604, 0.8604, 0.7234], ["O", "8f", 0.0864, 0.1732, 0.7747]], "relaxed_in": "r²SCAN", "starting_structure": "a measured one from the Crystallography Open Database"}, "ground_state": {"method": "r²SCAN", "program": "dft", "energy_above_hull_meV_per_atom": 29, "band_gap_eV": 3.69, "magnetic_order": "none"}, "notes_on_the_results": {"notes": ["Other k-points, in another valley or along a flat band, lie so near an edge in energy that whether the gap is direct is too close to tell. Taken at face value, the valence band is 0.01 eV lower at a point near k = (0.25, 0.25, 0) than at Γ.", "On 16 k-points, with the screening and the empty bands cut off at 100 eV, G₀W₀'s gap is an unconverged 5.66 eV between the two states that form the edges with the basis correction, but before the bands mix. Extrapolating the mesh, from 8 and 16 points, changes that by −0.01 eV. The DFT code's own correction for the incomplete basis, taken from two further runs on that finer mesh, one without it and one with it and with the program's own choice of bands and screening cutoff, changes it by +0.57 eV. The self-energy's off-diagonal terms, which let the bands mix, are from one more run on that mesh, and change the gap by −0.14 eV. The numerical error is about ±0.25 eV, mostly from the basis. The basis's share of that error isn't measured for this crystal, but is taken as 40% of the correction, and at least 0.25 eV. That of the mixing isn't estimated, and is left out.", "Where r²SCAN mixes Zn's filled 3d levels into the valence top, the off-diagonal terms can undo part of that and raise the top, though no second code has checked by how much.", "The weights Z, the gaps between the same states and any remark on the bands' order are for the states before they mix.", "The compact d levels of Zn converge very slowly with the basis in GW, so where they form a band edge, the gap rests on the DFT code's correction for that basis, and may be off by a few tenths of an eV. Its accuracy isn't established for Zn, where the error may be larger.", "Spin–orbit coupling changes r²SCAN's gap by under 0.02 eV.", "The quasiparticle equation is linearised, but for the off-diagonal terms' effect, which is the difference between its roots with and without them. The weights Z are from the runs without the basis correction.", "The DFT code gives the quasiparticle levels and their correction for the basis, and our own scripts extrapolate them in k-points and interpolate them onto a denser mesh of k-points."]}, "run_times": {"this_property": ["G₀W₀@r²SCAN quasiparticle energies with their ground state (24 atoms, 8 k-points, 843 bands, 100 eV screening cutoff): 50 s on 4 vCPUs (AMD EPYC).", "G₀W₀@r²SCAN quasiparticle energies with their ground state (24 atoms, 16 k-points, 843 bands, 100 eV screening cutoff): 65 s on 16 vCPUs (AMD EPYC).", "r²SCAN single point with band energies (24 atoms, 24 k-points, bands at 2 k-points): 8 s on 4 vCPUs (AMD EPYC).", "G₀W₀@r²SCAN quasiparticle energies without the basis correction, with their ground state (24 atoms, 16 k-points, 843 bands, 100 eV screening cutoff): 2.0 min on 4 vCPUs (Intel Xeon).", "G₀W₀@r²SCAN quasiparticle energies with the basis correction, with their ground state (24 atoms, 16 k-points, 537 bands, 101 eV screening cutoff): 2.0 min on 4 vCPUs (Intel Xeon).", "G₀W₀@r²SCAN quasiparticle energies with the basis correction and off-diagonal terms, with their ground state (24 atoms, 16 k-points, 537 bands, 101 eV screening cutoff): 2.7 min on 4 vCPUs (Intel Xeon).", "r²SCAN+SOC single point with band energies (24 atoms, 24 k-points, with a search for the band edges over many further k-points): 24 s on 16 vCPUs (Intel Xeon).", "Together these used 54 vCPU-minutes."]}}